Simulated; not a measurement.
{"material": "amorphous Zn₃₈Ge₃₀W₂₀Ga₁₂ oxide", "nominal_atomic_percent": {"Ga": 4.35, "Ge": 10.87, "O": 63.77, "W": 7.25, "Zn": 13.77}, "how_its_cells_were_made": "The learned potential PET-MAD-S 1.6 cooled 6 melts of about 99 atoms (starting temperature 2900 to 3700 K) at 63 to 82 K/ps, with its pressure corrected to DFT's, to 45% of their starting temperature, and then to 300 K in a few ps. VASP, in r²SCAN+rVV10 without spin, then relaxed each glass's atoms and volume at 0 K. Springs kept the hot anions from pairing. So fast a quench leaves more disorder than a real glass has, and the composition may really crystallise or unmix.", "cell": "Number 1 of 6. One cell's values scatter about the glass's.", "atoms_in_the_cell": {"Ga": 4, "Ge": 11, "O": 63, "W": 7, "Zn": 14}, "structure": {"method": "A learned potential's quench, last relaxed in r²SCAN+rVV10 by our DFT code.", "cubic_cell_side_angstrom": 11.073, "positions_angstrom": {"Ga": [[10.06, 7.12, 1.12], [4.17, 2.06, 0.0], [6.57, 5.49, 7.06], [10.68, 9.2, 7.6]], "Ge": [[8.32, 0.44, 4.35], [4.55, 8.65, 3.22], [4.59, 4.38, 4.79], [6.49, 2.67, 8.98], [0.13, 10.1, 4.55], [3.95, 0.44, 2.11], [1.52, 8.03, 2.81], [8.57, 8.6, 3.47], [3.79, 7.83, 0.18], [2.3, 1.62, 4.98], [9.15, 3.82, 7.43]], "O": [[0.93, 0.5, 5.37], [10.0, 10.84, 8.15], [6.04, 3.27, 5.35], [9.14, 8.06, 7.63], [6.4, 7.14, 7.91], [9.72, 5.3, 1.41], [6.72, 0.62, 5.22], [8.81, 0.55, 0.83], [0.95, 2.76, 9.53], [10.37, 4.86, 4.4], [6.94, 1.14, 9.85], [7.84, 10.19, 3.3], [0.83, 5.52, 7.47], [4.04, 6.07, 0.16], [7.82, 3.14, 1.11], [2.7, 1.16, 3.13], [4.15, 8.3, 4.82], [10.72, 0.11, 3.0], [3.5, 4.91, 8.47], [7.74, 8.63, 10.08], [2.1, 2.28, 6.84], [3.23, 0.34, 0.5], [5.96, 7.81, 2.67], [5.46, 5.74, 5.65], [8.24, 4.99, 6.46], [6.99, 5.83, 0.52], [5.25, 1.53, 1.52], [9.55, 10.78, 5.39], [0.6, 7.79, 1.39], [3.82, 0.57, 5.7], [10.29, 8.68, 3.79], [2.97, 4.93, 5.53], [3.9, 2.68, 4.86], [7.92, 7.49, 4.66], [10.24, 2.81, 6.54], [5.55, 1.84, 7.59], [0.34, 10.71, 0.26], [5.52, 3.19, 10.42], [1.23, 2.91, 4.27], [8.8, 1.98, 3.79], [4.86, 10.33, 2.93], [4.69, 5.02, 3.19], [0.47, 7.9, 8.6], [0.13, 2.36, 1.22], [3.23, 8.09, 2.03], [6.25, 4.44, 8.49], [8.55, 7.91, 1.82], [1.66, 9.58, 3.65], [3.63, 1.82, 9.28], [1.04, 5.6, 10.22], [8.16, 2.58, 8.21], [5.25, 8.69, 0.07], [0.59, 9.13, 6.07], [1.64, 6.95, 4.15], [3.0, 3.23, 0.73], [2.51, 8.42, 10.31], [9.74, 4.9, 8.7], [7.54, 5.09, 3.29], [1.57, 4.79, 2.04], [9.78, 6.99, 10.38], [2.94, 7.36, 7.15], [7.11, 10.09, 7.77], [1.59, 0.03, 8.74]], "W": [[2.59, 5.65, 7.16], [5.33, 1.62, 5.82], [10.5, 0.69, 1.33], [10.91, 6.3, 9.17], [7.53, 8.48, 8.36], [2.02, 1.74, 8.56], [7.98, 4.81, 1.59]], "Zn": [[2.05, 10.2, 10.51], [10.53, 0.93, 6.69], [1.2, 3.93, 0.17], [7.04, 1.38, 0.73], [10.29, 2.97, 4.5], [1.06, 5.13, 3.86], [1.82, 2.8, 2.38], [8.31, 0.38, 8.78], [2.37, 8.37, 5.52], [8.98, 5.92, 4.81], [4.95, 5.02, 9.93], [6.21, 6.47, 3.98], [3.48, 4.99, 1.7], [6.8, 7.89, 0.78]]}}, "density": {"method": "The volume that VASP's r²SCAN+rVV10 gave after the learned potential's quench.", "known_error": "It was 4% from the measured density (root mean square) in 45 oxide glasses and dense films.", "g_per_cm3": 5.24}, "thermal_conductivity": {"method": "Calculated by the harmonic theory of Allen and Feldman, in r²SCAN+rVV10 without spin, by our plane-wave PAW DFT code. That relaxed the cell's atoms again at its volume, to 0.003 eV/Å, and found its force constants by perturbation theory, at 500 eV and Γ. They were interpolated to 4×4×4 wavevectors, with the long-ranged forces of the Born charges. A mode's diffusivity sums its couplings to the others by the heat flux, and we gave that sum's delta function a Gaussian's standard deviation of 1 meV, which is four spacings of the lower half of the modes. The modes have Bose–Einstein statistics, and the structure is frozen at every temperature. Anharmonicity, the long free paths of sound waves, any electrons' heat and a film's interfaces are left out.", "known_error": "It usually reads low, and it failed its check on films. For about 55 bulk oxide glasses at room temperature, it gave a median 0.8 of the measured value, and 0.65 to 1.1 for eight in ten. About a quarter of those were measured as diffusivities, which we multiplied by our own heat capacities. For 19 oxide and nitride films the median was 0.8 too, but that range was 0.5 to 1.6, and it predicted the changes between one laboratory's films no better than assuming none. In–Zn and In–Ga–Zn oxides read 0.45 to 0.75, and no oxide of Hf or Zr could be checked. Other temperatures are nearly unchecked, and the cold values can be much lower still, as Si₃N₄'s was at 100 K.", "at_300_k_w_per_m_k": 0.562, "along_x_y_and_z_at_300_k_w_per_m_k": [0.604, 0.566, 0.517], "by_temperature_w_per_m_k": {"100 K": 0.347, "150 K": 0.438, "200 K": 0.495, "250 K": 0.534, "300 K": 0.562, "400 K": 0.599, "500 K": 0.621, "600 K": 0.634}}, "dielectric_response": {"method": "Perturbation theory in r²SCAN+rVV10 by our DFT code, on a shifted 2×2×2 mesh, with the ions' part from the harmonic modes at Γ. One soft mode can dominate that part in a cell.", "known_error": "These weren't themselves checked against measurements. In 356 oxide cells both constants were a median 2% above those of a method in VASP, whose static constant erred by about 25% against measured oxides. That one was 1.6 to 1.8 times too high for five of nine films with much La or Zr, and only 0.4 to 0.6 of the four highest measured constants, those of Nb₂O₅, SrTa₂O₆, LaLuO₃ and a bismuth borate.", "electronic_dielectric_constant": 3.36, "static_dielectric_constant": 8.42, "mean_born_charges_e": {"Ga": 3.06, "Ge": 3.6, "O": -1.77, "W": 4.16, "Zn": 2.19}}, "run_times": ["r²SCAN+rVV10 relaxation, perturbation theory with a field and Allen–Feldman sums in our DFT code (99 atoms): 682 s on 16 vCPUs (AMD EPYC)."]}